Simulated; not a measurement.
{"material": "amorphous Al₇₃Si₂₇ oxynitride with 26% N", "family": "silicate glasses and oxynitrides", "design": {"base": "Al", "second": "Si", "second_percent": 27, "third": null, "third_percent": 0, "fourth": null, "fourth_percent": 0, "nitrogen": 26}, "nominal_atomic_percent": {"Al": 29.83, "N": 15.37, "O": 43.76, "Si": 11.03}, "method": "One cell of this glass, which learned potentials quenched from the melt and DFT then relaxed. One cell's values scatter about the glass's. Springs kept the hot anions from pairing. So fast a quench leaves more disorder than a real glass has, and the composition may really crystallise or unmix. VASP then calculated the cells in r²SCAN+rVV10 at one k-point, without spin. A cell counts as relaxed if no force is over 0.15 eV/Å. A learned potential proposes how the ions follow a strain or a field, and directions in which it slides are pinned. That can leave one cell's modulus a fifth too high. The moduli are Voigt's averages, an upper bound. Neighbours are counted within 1.32 times the cation's usual distance to its three nearest anions, and their means are over the cations. The mean bond length averages each kind of bond's median. The formation energy is from the elements' crystals and molecules, whose runs had their own cutoff and k-meshes, with no correction. The electrons' responses are plain r²SCAN's. The spectrum is of independent electrons on a finer mesh, with the empty bands raised by HSE06's shift. Tauc's line is fitted where α is 30,000 to 200,000 per cm, and no gap is given where it ends well below the cells' lowest transitions. The index is at 633 nm, from ε∞ in a finite field, with that spectrum's dispersion.", "check_against_measurements": {"summary": "Against measurements on dense films and bulk glasses of oxides and oxynitrides, this method's mean error, and its root-mean-square error in a change, were: density 1% low and 5% (45 cases); Young's modulus 18% low and 21% (29 cases); index 1% high and 3% (34 cases); dielectric constant κ 3% low and 37% (76 cases); Tauc gap 13% low and 23% (31 cases, and 1 with no value). Over amorphous materials of all sorts, they were 1% high and 2% for 50 bond lengths, and 1% high and 13% for 53 coordination numbers. No formation energy or thermal conductivity was compared.", "properties": {"density": {"bar": "met", "least_change_taken_as_resolved": "12%"}, "Young's modulus": {"bar": "missed, with an error in a change of 21% (23% among films), against a bar of 11% and 64% for predicting no change", "least_change_taken_as_resolved": "26%"}, "refractive index": {"bar": "missed, with an error in a change of 4.1% among films, against a bar of 3.5% and 19% for predicting no change", "least_change_taken_as_resolved": "7%"}, "dielectric constant κ": {"bar": "missed, with an error in a change of 37% (45% among films), against a bar of 15% and 90% for predicting no change", "least_change_taken_as_resolved": "45%"}, "Tauc gap": {"bar": "missed, with an error in a change of 23%, against a bar of 9% and 39% for predicting no change", "least_change_taken_as_resolved": "26%"}, "mean bond length": {"bar": "missed, with an error in a change of 2.7% among films, against a bar of 2% and 22% for predicting no change", "least_change_taken_as_resolved": "4%"}, "mean coordination number": {"bar": "missed, with an error in a change of 13% (15% among films), against a bar of 10% and 69% for predicting no change", "least_change_taken_as_resolved": "17%"}}}, "atoms_in_the_cell": {"Al": 29, "N": 15, "O": 43, "Si": 11}, "density_g_per_cm3": 3.06, "youngs_modulus_gpa": 178.57, "mean_coordination": 4.275, "mean_bond_length_angstrom": 1.794, "formation_energy_ev_per_atom": -2.601, "static_dielectric_constant": 8.442, "refractive_index": 1.766, "tauc_gap_ev": 4.635, "bulk_modulus_gpa": 123.615, "shear_modulus_gpa": 70.904, "electronic_dielectric_constant": 3.056, "hse06_gap_between_levels_at_gamma_ev": 4.09, "failures": [], "structure_from_the_learned_potential": {"cubic_cell_side_angstrom": 10.267, "positions_angstrom": {"Al": [[9.455, 2.942, 5.607], [10.066, 10.101, 2.729], [1.189, 4.589, 7.574], [4.528, 4.326, 7.075], [7.238, 9.215, 3.458], [6.164, 0.46, 5.688], [6.151, 7.575, 1.034], [9.249, 6.997, 7.366], [5.993, 6.507, 8.137], [4.921, 9.616, 7.881], [0.485, 0.017, 9.902], [1.649, 8.803, 4.717], [9.243, 7.017, 1.949], [0.662, 3.328, 10.242], [3.159, 6.246, 5.934], [8.344, 5.66, 10.025], [8.163, 2.954, 0.476], [9.297, 2.229, 8.123], [1.745, 2.317, 3.863], [5.722, 4.648, 1.664], [7.817, 10.242, 0.774], [5.45, 6.706, 3.953], [4.623, 2.557, 4.008], [3.536, 8.932, 10.008], [7.365, 2.028, 2.914], [1.819, 8.207, 1.667], [1.862, 8.695, 7.456], [9.073, 9.959, 5.745], [3.739, 1.779, 9.306]], "N": [[9.346, 5.547, 3.095], [2.108, 9.772, 0.588], [1.078, 3.905, 1.713], [5.196, 6.828, 9.798], [1.7, 4.57, 9.317], [0.34, 3.308, 4.335], [2.393, 7.068, 0.163], [0.05, 1.753, 9.502], [1.306, 0.92, 2.805], [2.687, 8.481, 3.281], [2.887, 2.169, 0.624], [6.857, 5.796, 4.781], [6.062, 3.522, 3.102], [3.934, 4.74, 1.07], [6.802, 4.299, 0.18]], "O": [[3.082, 1.874, 5.067], [7.952, 6.468, 8.44], [4.45, 8.499, 1.291], [7.406, 9.619, 5.203], [6.156, 8.286, 7.68], [7.71, 9.526, 9.478], [4.496, 0.128, 6.306], [3.192, 3.162, 3.105], [5.923, 1.279, 4.189], [9.999, 3.643, 7.168], [5.18, 3.592, 5.532], [0.573, 6.402, 8.045], [2.654, 4.613, 6.581], [3.437, 8.655, 8.204], [6.846, 9.136, 1.715], [10.053, 6.469, 0.281], [0.198, 8.255, 2.282], [7.173, 1.581, 1.098], [0.664, 9.153, 8.565], [4.83, 3.057, 8.611], [9.306, 6.48, 5.73], [9.301, 4.13, 10.01], [5.747, 6.335, 2.267], [4.483, 6.156, 7.135], [7.808, 6.918, 0.872], [8.772, 8.788, 7.142], [1.95, 7.561, 6.034], [7.809, 3.191, 5.08], [3.937, 6.129, 4.444], [8.201, 7.718, 3.504], [6.263, 4.709, 7.744], [6.637, 0.351, 7.411], [4.576, 0.175, 9.422], [1.974, 9.992, 6.129], [3.983, 0.466, 2.5], [5.421, 8.599, 3.784], [8.809, 3.038, 2.226], [9.257, 1.318, 6.479], [9.55, 10.122, 0.969], [7.619, 2.55, 8.726], [2.826, 1.597, 7.782], [8.358, 0.445, 3.196], [10.259, 9.439, 4.588]], "Si": [[3.036, 0.926, 6.361], [10.058, 4.015, 2.865], [1.109, 6.123, 9.686], [6.552, 4.144, 4.664], [2.75, 3.631, 1.563], [3.825, 6.114, 0.17], [4.153, 9.121, 2.811], [6.391, 3.613, 8.945], [8.467, 6.303, 4.356], [7.444, 9.29, 7.967], [2.528, 0.797, 1.645]]}}, "structure_relaxed_by_dft": {"cubic_cell_side_angstrom": 10.259, "positions_angstrom": {"Al": [[9.449, 2.941, 5.599], [10.055, 10.095, 2.731], [1.191, 4.595, 7.559], [4.523, 4.318, 7.068], [7.228, 9.215, 3.459], [6.151, 0.449, 5.679], [6.148, 7.579, 1.032], [9.239, 7.001, 7.362], [5.985, 6.502, 8.127], [4.91, 9.598, 7.873], [0.479, 0.015, 9.902], [1.638, 8.776, 4.708], [9.228, 7.018, 1.949], [0.663, 3.332, 10.224], [3.164, 6.235, 5.923], [8.343, 5.661, 10.013], [8.161, 2.955, 0.478], [9.294, 2.227, 8.112], [1.75, 2.315, 3.867], [5.722, 4.654, 1.666], [7.802, 10.233, 0.766], [5.453, 6.709, 3.951], [4.619, 2.553, 4.007], [3.535, 8.933, 10.004], [7.366, 2.032, 2.928], [1.813, 8.198, 1.667], [1.847, 8.671, 7.453], [9.064, 9.951, 5.73], [3.74, 1.775, 9.298]], "N": [[9.344, 5.551, 3.099], [2.102, 9.766, 0.587], [1.081, 3.918, 1.705], [5.192, 6.827, 9.791], [1.705, 4.574, 9.304], [0.347, 3.31, 4.327], [2.388, 7.062, 0.174], [0.05, 1.754, 9.5], [1.301, 0.927, 2.799], [2.685, 8.462, 3.279], [2.901, 2.17, 0.625], [6.852, 5.795, 4.791], [6.056, 3.526, 3.101], [3.938, 4.743, 1.073], [6.797, 4.294, 0.18]], "O": [[3.083, 1.869, 5.065], [7.942, 6.468, 8.43], [4.444, 8.488, 1.29], [7.396, 9.601, 5.205], [6.143, 8.273, 7.656], [7.677, 9.49, 9.475], [4.489, 0.112, 6.296], [3.19, 3.153, 3.101], [5.92, 1.275, 4.182], [9.995, 3.64, 7.16], [5.178, 3.578, 5.533], [0.566, 6.401, 8.033], [2.66, 4.6, 6.575], [3.421, 8.646, 8.205], [6.839, 9.135, 1.721], [10.041, 6.463, 0.282], [0.192, 8.253, 2.278], [7.175, 1.583, 1.104], [0.655, 9.139, 8.568], [4.83, 3.048, 8.6], [9.3, 6.483, 5.728], [9.292, 4.132, 10.001], [5.752, 6.34, 2.268], [4.474, 6.151, 7.135], [7.8, 6.911, 0.871], [8.769, 8.786, 7.135], [1.95, 7.542, 6.029], [7.811, 3.186, 5.05], [3.947, 6.111, 4.437], [8.184, 7.713, 3.494], [6.262, 4.706, 7.735], [6.629, 0.35, 7.402], [4.571, 0.169, 9.412], [1.963, 9.971, 6.126], [3.979, 0.463, 2.5], [5.418, 8.596, 3.787], [8.799, 3.052, 2.224], [9.251, 1.315, 6.47], [9.532, 10.113, 0.97], [7.619, 2.546, 8.717], [2.83, 1.59, 7.775], [8.356, 0.455, 3.21], [10.247, 9.423, 4.578]], "Si": [[3.028, 0.913, 6.353], [10.06, 4.02, 2.863], [1.109, 6.123, 9.679], [6.547, 4.145, 4.659], [2.754, 3.633, 1.56], [3.822, 6.116, 0.172], [4.146, 9.107, 2.812], [6.39, 3.61, 8.937], [8.456, 6.303, 4.355], [7.434, 9.276, 7.957], [2.524, 0.801, 1.644]]}}, "run_times": ["melt and quench on the learned potential PET-MAD-S 1.6 (with VASP's single points, to correct its pressure), 6 runs (98 to 100 atoms): 2,518 to 10,465 s each on 4 vCPUs (AMD EPYC, Intel Xeon).", "r²SCAN+rVV10 relaxation in VASP, 6 runs (98 to 100 atoms): 286 to 575 s each on 16 vCPUs (AMD EPYC).", "r²SCAN response to a field in VASP, 4 runs (98 to 100 atoms): 375 to 725 s each on 16 vCPUs (AMD EPYC, Intel Xeon).", "r²SCAN+rVV10 force constants in VASP, 4 runs (98 to 100 atoms): 345 to 1,360 s each on 16 vCPUs (AMD EPYC, Intel Xeon).", "r²SCAN+rVV10 elastic constants in VASP, 6 runs (98 to 100 atoms): 436 to 1,611 s each on 16 vCPUs (AMD EPYC, Intel Xeon).", "HSE06 levels in VASP, 4 runs (98 to 100 atoms): 85 to 122 s each on 16 vCPUs (AMD EPYC, Intel Xeon).", "r²SCAN optical spectrum in VASP, 4 runs (98 to 100 atoms): 289 to 786 s each on 16 vCPUs (AMD EPYC, Intel Xeon)."]}